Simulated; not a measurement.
{"formula": "Sr3LaCo4O12", "space_group": "Pm", "property": "magnetic ground state among collinear orders", "method": {"name": "r²SCAN+U (U = 2.3 eV on Co)", "program": "dft", "known_error": "On oxides and halides with a U in our tests, it told rightly whether a magnet has a net moment or is an antiferromagnet in 158 of 184, missed measured ordered moments by 0.3 μB on average, and gave an order to 10 of 11 that really have none. Its competing phases and elements may have used any of our builds. Put on one zero, their energies agreed within 0.13 meV per atom in nine of ten, but about one magnetic run in fifty ended in another state."}, "notes": ["The moments are spins alone, and a site's is that within a sphere whose radius is about 0.4 of its atom's shortest bond.", "A label such as Co1 counts that element's sites, in the structure's order.", "In our tests on oxides, the gap in r²SCAN with a U missed measured ones by 0.5 eV on average, and was about as often too wide as too narrow."], "caution": "Some of these results are doubtful; see the notes after them.", "values": {"magnetic_order": "antiferromagnetic", "kind_of_order_is_decided_in_this_method": false, "net_moment_μB_per_formula_unit": 0.0, "site_moments_μB": {"Co1": [0.04, -0.04], "Co2": [0.98, -0.98], "Co3": [0.92, -0.92], "Co4": [0.93, -0.93], "O3": [0.06, -0.06], "O4": [0.12, -0.12], "O6": [0.05, -0.05], "O8": [0.04, -0.04]}, "list_of_orders": [{"order": "the ground state's order (spins opposed in all of the Co3–Co4 pairs at 2.42 Å, half of the Co2–Co4 pairs at 5.38 Å and half at 5.47 Å)", "energy_meV_per_magnetic_atom": -1.4}, {"order": "spins opposed in all of the Co3–Co4 pairs at 2.42 Å, none of the Co2–Co4 pairs at 5.38 Å and all at 5.47 Å", "energy_meV_per_magnetic_atom": -0.8}, {"order": "spins opposed in all of the Co3–Co4 pairs at 2.42 Å, all of the Co2–Co4 pairs at 5.38 Å and all at 5.47 Å", "energy_meV_per_magnetic_atom": -0.8}, {"order": "parallel spins", "energy_meV_per_magnetic_atom": 0}]}, "structure": {"cell": {"a": 4.845, "b": 5.393, "c": 9.211, "beta": 89.98}, "sites": [["Sr", "1a", 0, 0, 0], ["Sr", "1a", 0.4898, 0, 0.6579], ["Sr", "1b", 0.5016, 0.5, 0.1615], ["La", "1b", -0.0071, 0.5, 0.4832], ["Co", "1a", 0.3465, 0, 0.3293], ["Co", "1a", 0.8449, 0, 0.3284], ["Co", "1b", 0.1407, 0.5, 0.8234], ["Co", "1b", 0.6408, 0.5, 0.8226], ["O", "1a", 0.0922, 0, 0.487], ["O", "1a", 0.6024, 0, 0.1715], ["O", "1b", 0.373, 0.5, 0.6664], ["O", "1b", 0.8982, 0.5, 0.9757], ["O", "2c", 0.0938, 0.2357, 0.253], ["O", "2c", 0.3942, 0.2727, 0.9003], ["O", "2c", 0.605, 0.2364, 0.4087], ["O", "2c", 0.8834, 0.2739, 0.743]], "relaxed_in": "r²SCAN+U (U = 2.3 eV on Co)", "starting_structure": "a guess, made by putting other elements into another crystal's structure, and relaxing or resizing it with learned potentials"}, "ground_state": {"method": "r²SCAN+U", "program": "dft", "energy_above_hull_meV_per_atom": 14}, "notes_on_the_results": {"notes": ["By their coarse meshes of k-points, the list's energies can be several meV off.", "The magnetic order is undecided, since the lowest states are too close to rank with confidence. One of them has a net moment of 1.0 μB per formula unit, and the values are for another. Spins are opposed in all of the Co3–Co4 pairs at 2.42 Å. The spins form alternating (210) layers, 2.2 Å apart.", "This is the lowest state found from 27 collinear starts. The list's distances and energies, per magnetic atom, are from rougher runs with fewer k-points, on the structure relaxed from parallel spins. With the two compared states relaxed and with the full k-points, this state lies 1.6 meV per magnetic atom below parallel spins. The gap depends on the order: in r²SCAN+U and on the same k-points, another state, with a net moment of 1.0 μB per formula unit, has a gap that is 0.11 eV narrower. The list leaves out further states, from −0.7 up. The atoms that count as magnetic here are 3/4 of the Co.", "The electrons with a U may settle in several states, and this is the lowest that a search found in this cell. A run that starts from free atoms' orbitals, with high parallel spins, ends instead in a metal. That lies 3 meV per atom above the lowest state that a search of the orbitals finds, with both on a starting guess that a learned potential had relaxed and DFT hadn't."]}}